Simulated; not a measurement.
{"formula": "MgCd4Se5", "space_group": "R3m", "property": "spin–orbit splittings at the band edges", "method": {"name": "r²SCAN with spin–orbit coupling", "program": "dft", "known_error": "In our tests on 11 semiconductors with no atom heavier than tellurium, r²SCAN's split-off energies were typically 5% under the measured ones (in Carrier and Wei, arXiv:cond-mat/0403409), while its gaps are usually too narrow, and its spin splittings have had only one test against measurement (Sakano et al., arXiv:1205.3005)."}, "notes": ["The bands, and so the gap, were made self-consistent with spin–orbit coupling, with no atom moved.", "The remaining notes are on the crystal's structure and ground state.", "The gap in r²SCAN+rVV10 is typically 20 to 30% too narrow, by our tests."], "caution": "Some of these results are doubtful; see the notes after them.", "values": {"r²SCAN_gap_without_the_coupling_eV": 1.33, "r²SCAN_gap_with_the_coupling_eV": 1.21, "valence_top_at": "Γ", "conduction_bottom_at": "Γ", "valence_spin_splitting_meV": 0, "valence_spin_splitting_coefficient_α_eV_Å": "under 0.05", "conduction_spin_splitting_meV": 0, "conduction_spin_splitting_coefficient_α_eV_Å": "under 0.05"}, "structure": {"cell": {"a": 4.291, "c": 52.52}, "sites": [["Mg", "3a", 0, 0, 0], ["Cd", "3a", 0, 0, 0.1998], ["Cd", "3a", 0, 0, 0.3981], ["Cd", "3a", 0, 0, 0.6005], ["Cd", "3a", 0, 0, 0.7991], ["Se", "3a", 0, 0, 0.1495], ["Se", "3a", 0, 0, 0.3477], ["Se", "3a", 0, 0, 0.5503], ["Se", "3a", 0, 0, 0.7488], ["Se", "3a", 0, 0, 0.9512]], "relaxed_in": "r²SCAN+rVV10", "starting_structure": "a calculated one from the Alexandria database"}, "ground_state": {"method": "r²SCAN+rVV10", "program": "dft", "energy_above_hull_meV_per_atom": 7, "magnetic_order": "none"}, "notes_on_the_results": {"notes": ["Without the coupling, the valence edge at Γ has three levels within 106 meV. With it, the second pair of levels there lies 71 meV lower than the first, and the third 222 meV lower. The closest fit to one threefold level has a split-off energy of 162 meV. That doesn't count as a value, since without the coupling another level lies only 114 meV beyond them, and may be among those pairs.", "Without the coupling, the conduction edge isn't a threefold level that lies clear of the other bands, so it gets no split-off energy.", "Spins at the valence edge: the band's two branches lie within 1 meV of each other. Near Γ they have no splitting that is linear in k, or one with a coefficient under 0.05 eV Å.", "Spins at the conduction edge: the band's two branches lie within 1 meV of each other. Near Γ they have no splitting that is linear in k, or one with a coefficient under 0.05 eV Å."]}, "run_times": {"this_property": ["r²SCAN single point, 2 runs (10 atoms): 8 s (49 k-points) and 21 s (169 k-points) on 4 vCPUs (AMD EPYC).", "r²SCAN single point with band energies, 2 runs (10 atoms, 49 k-points): 9 s (bands at 3 k-points) and 21 s (bands at 28 k-points) on 4 vCPUs (AMD EPYC).", "r²SCAN+SOC single point with band energies (10 atoms, 49 k-points, with a search for the band edges): 3.3 min on 16 vCPUs (AMD EPYC).", "Together these used 57 vCPU-minutes."]}}